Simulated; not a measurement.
{"formula": "Cs2RbGe2Br7", "space_group": "C2/m", "property": "point defect", "of": {"defect": "interstitial Cs"}, "method": {"name": "r²SCAN+rVV10 supercell at one k-point, searched from several starting structures in PBEsol, corrected for its size, and set against HSE06's band edges", "program": "VASP 6.6.1, with our DFT code for the band edges and the permittivity, and pydefect 0.10.1 for the correction"}, "notes": ["Charges from +1 to −1 were calculated, in a supercell of 48 atoms whose images lie 11.0 Å apart. There, at one mean-value k-point, away from Γ, VASP relaxed six defect structures with PBEsol, and then, with r²SCAN+rVV10, the best at each charge that the defect held. A relaxation stops, often at its first step in the second functional, once it is predicted to gain under 4 meV more in the first or 8 meV in the second, and that gain is counted. One that runs out of steps may have up to 50 meV left. The size correction (after Kumagai and Oba) uses a static permittivity of 19 to 29 by axis.", "Only its likeliest places were calculated, so a lower one may have been missed. Only the nearest neighbours are listed, so longer bonds may be left out.", "The remaining notes are on the crystal's structure and ground state.", "The gap of a halide in r²SCAN+rVV10 is typically 25 to 35% too narrow, by our tests."], "caution": "Some of these results are doubtful; see the notes after them.", "structure": {"cell": {"a": 7.816, "b": 7.761, "c": 14.751, "beta": 104.49}, "sites": [["Cs", "4i", 0.179, 0, 0.3608], ["Rb", "2a", 0, 0, 0], ["Ge", "4i", 0.388, 0, 0.8049], ["Br", "2b", 0, 0.5, 0], ["Br", "4i", 0.3012, 0, 0.611], ["Br", "8j", 0.1673, 0.2425, 0.8144]], "relaxed_in": "r²SCAN+rVV10", "starting_structure": "a calculated one from the Alexandria database"}, "values": {"stable_charges": null, "transition_levels": null, "formation_energy_with_fermi_level_at_valence_band_top_eV": null, "formation_energy_with_fermi_level_in_mid_gap_eV": null}, "ground_state": {"method": "r²SCAN+rVV10", "program": "our DFT code", "energy_above_hull_meV_per_atom": 22, "magnetic_order": "none"}, "notes_on_the_results": {"notes": ["The band edges are HSE06's, by our DFT code, 1.8 eV apart. Aligned by the mean electrostatic potential, HSE06's valence-band top lies 0.18 eV below r²SCAN+rVV10's, and its conduction-band bottom 0.19 eV above r²SCAN+rVV10's, whose gap is 1.40 eV with the supercell's settings. Unless it is said below, a deep level stays put while those edges move, so its depth changes by that edge's shift.", "The defect's levels aren't settled, since at a charge of −1 the whole cell rearranged. Started from the same rearrangement, the perfect supercell gains nothing that matters in PBEsol, so the rearrangement is the defect's own, and reaches too far for this cell.", "The study goes on without counting those runs of the defect, so none of the numbers below is settled. That leaves no calculated state at a charge of −1, though one there may be stable. It may lie far lower, so any formation energy below may be far too high, and any charge beyond those that were calculated is a guess. As the Fermi level rises through the gap, the defect's charge goes from +1 to 0. (+1/0) is shallow: no deeper state of its electron was found, and a hydrogen-like model with a calculated band mass of 0.25 free-electron masses binds it by under 0.01 eV.", "At a charge of +1, it has 6 Br at 3.42 to 3.96 Å and 4 Cs at 3.83 Å.", "Formation energy, not settled: 1.82 eV with the Fermi level in mid-gap (0.94 eV at the valence-band top and 2.70 eV at the conduction-band bottom), with a chemical potential, counted from the element at 0 K, of −3.08 eV for Cs, in equilibrium with elemental Ge, solid CsGeBr₃ from the Materials Project and solid CsBr from the Materials Project. By these energies the crystal can't form from Br₂ at 1000 K and 1 bar (−1.08 eV for Br), so, of the growths that its competing phases allow, the one that needs the least of that gas is taken, whether or not it is the best. These energies put the crystal 23 meV per atom above its competing phases of other formulas, which is within the functional's error, so it is taken as level with them, which narrows the chemical potentials' range or fixes them.", "At a charge of −1 at least one starting structure didn't settle, or rearranged the whole cell, and is left out."], "on_the_method": {"known_error": "This sort of defect wasn't checked systematically, but donors' levels deeper than 0.1 eV were 0.4 eV from measured ones on average, and anion vacancies' 0.6 eV; formation energies were 0.5 eV off for Schottky and Frenkel pairs, nearly all in halides, and a like calculation of neutral oxygen vacancies was 0.8 eV off."}}, "run_times": {"this_property": ["Our DFT code, r²SCAN single point, 2 runs (12 atoms): 13 s (24 k-points) and 27 s (96 k-points) on 4 vCPUs (Intel Xeon).", "Our DFT code, r²SCAN single point with band energies (12 atoms, 24 k-points, bands at 78 k-points): 15 s on 16 vCPUs (Intel Xeon).", "Our DFT code, r²SCAN single point with band energies, 3 runs (12 atoms): from 19 s (48 k-points, bands at 4 k-points) to 24 s (24 k-points, bands at 30 k-points) on 4 vCPUs (Intel Xeon), summing to 66 s.", "Our DFT code, HSE06 single point (12 atoms, 48 k-points): 2.2 min on 32 vCPUs (Intel Xeon).", "Our DFT code, r²SCAN DFPT Γ-point phonons, permittivity and Born charges with their ground state (12 atoms, 72 k-points, 432-point k-mesh for the density and further k-points of its own for the field's response): 6.2 min on 16 vCPUs (Intel Xeon).", "Our DFT code, r²SCAN DFPT Γ-point phonons with their ground state (12 atoms, 243 k-points): 2.9 min on 16 vCPUs (Intel Xeon).", "pydefect, finite-size charge corrections, 6 runs: 2 to 3 s each on 4 vCPUs (AMD EPYC), summing to 13 s.", "Its runs, timed or not, include those on the perfect crystal, and any on an element, but not those behind its hull of competing phases."]}}